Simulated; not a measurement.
{"formula": "Ni2ZrSb", "space_group": "P6_3/mmc", "property": "Bader charges", "method": {"name": "r²SCAN, with Bader's analysis of the density", "program": "our DFT code", "known_error": "In our tests on over 100 crystals, our DFT code's and VASP's mean charges of an element differed by 0.01 e in the median, and by about 0.3 e at most, in perchlorates, where our DFT code's match a calculation with all the electrons."}, "notes": ["A Bader charge is not an oxidation state: in a salt it's usually smaller, and in an alloy it also counts how the atoms share the space.", "Our own script averages the atoms' charges, and gives any maximum of the density on a bond between two like atoms of a non-metal or metalloid to those atoms.", "Electrons between the atoms, as in an electride, count as an atom's unless the density has a maximum there.", "The values leave out spin–orbit coupling."], "values": {"mean_charges_e": {"Ni": -0.65, "Zr": 1.63, "Sb": -0.33}, "mean_basin_volumes_Å3": {"Ni": 14.1, "Zr": 13.8, "Sb": 21.3}}, "structure": {"cell": {"a": 4.195, "c": 8.294}, "sites": [["Ni", "4f", "1/3", "2/3", 0.596], ["Zr", "2c", "1/3", "2/3", 0.25], ["Sb", "2a", 0, 0, 0]], "relaxed_in": "r²SCAN", "starting_structure": "a calculated one from the Open Quantum Materials Database"}, "ground_state": {"method": "r²SCAN", "program": "our DFT code", "energy_above_hull_meV_per_atom": 30, "magnetic_order": "none"}, "run_times": {"this_property": ["Our DFT code, r²SCAN single point with Bader charges (8 atoms, 864 k-points): 26 s on 4 vCPUs (AMD EPYC)."]}}